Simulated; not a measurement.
{"formula": "Sc2NiCu3", "space_group": "R-3m", "property": "optical response and colour of a metal", "method": {"name": "r²SCAN", "program": "dft", "known_error": "In our tests on 21 metals, its reflectance near 633 nm missed the measured one by 4 percentage points in the median, but by 19 to 28 in copper, TiN and AuAl₂, and in an earlier test by 38 in VN."}, "notes": ["The spectrum is that of independent particles, without local fields or spin–orbit coupling. The free electrons' damping isn't calculated, but taken as 0.1 eV. The transitions between bands are smeared by 0.1 eV, and their lifetimes, which would smooth peaks and dips, are left out.", "A reflectance is a flat surface's at normal incidence, and the colour is that of its mirror reflection in daylight. They and ε are means over polarisations. The film is free-standing and has that mean ε, and the sunlight is AM1.5G. The sphere is far smaller than the wavelength, and a value for a range is a mean over photon energy.", "r²SCAN puts the filled d bands of Cu too high, so any transitions from them begin too low, in a true metal by some tenths of an eV.", "The lowest plasmon is taken as the first energy at which ε₁ rises through zero with an ε₂ under 2, or under 5 if that zero is sharp. The strongest peak of energy loss can lie far higher. Over 8 eV ε₁ often grazes zero, so the plasmon can be many eV wide, and another zero could have counted. Its energy hasn't been tested against measurement."], "structure": {"cell": {"a": 4.952, "c": 12.195}, "sites": [["Sc", "6c", 0, 0, 0.3734], ["Ni", "3a", 0, 0, 0], ["Cu", "9d", 0.5, 0, 0.5]], "relaxed_in": "r²SCAN", "starting_structure": "a calculated one from the Alexandria database"}, "values": {"unscreened_plasma_energy_of_free_electrons_eV": 4.59, "least_unscreened_plasma_energy_over_polarisations_eV": 3.59, "polarisation_of_plasmon_and_onset": "across c", "lowest_plasmon_eV": 12.97, "interband_onset_eV": null, "reflectance_percent": {"450 nm": 53, "550 nm": 56, "633 nm": 57, "650 nm": 58}, "permittivity_at_633_nm": {"ε1": -5.2, "ε2": 16}, "interband_ε2": {"0.5 eV": 76, "0.75 eV": 44, "1 eV": 33, "1.25 eV": 28, "1.5 eV": 26, "2 eV": 15, "3 eV": 12, "5 eV": 7.2}, "plasmonic_quality_−ε1/ε2_at_633_nm": 0.33, "colour_CIELAB": {"L*": 79, "a*": 0, "b*": 2, "C*": 2}, "sunlight_absorbed_by_an_opaque_piece_percent": 37, "daylight_through_a_10_nm_film_percent": 28, "width_of_hyperbolic_range_eV": 0.0, "absorption_of_a_small_sphere_in_water_um2_per_um3": {"400 to 700 nm": 19, "700 to 1350 nm": 5.3}, "mean_interband_ε2_from_800_to_2500_nm": 37}, "ground_state": {"method": "r²SCAN", "program": "dft", "energy_above_hull_meV_per_atom": 28, "magnetic_order": "none"}, "notes_on_the_results": {"notes": ["The free electrons' plasma energy is 4.59 eV (5.0 across c and 3.6 along c). The plasmon is given for light polarised across c, where the crystal conducts best. With the transitions between bands, the lowest plasmon lies at 12.97 eV, where that polarisation's ε₁ rises through zero and ε₂, with the free electrons' part, is 1.2. By axis, the lowest plasmons are: none under 8 eV across c and 6.34 eV (a zero at 3.64 eV is too damped) along c.", "Up to 8 eV, the mean ε₂ of the transitions between bands has a local peak of 5.0 at 7.0 eV. For light polarised across c, the ε₂ of the transitions between bands is already over 1 at 0.3 eV, the lowest energy that is looked at, so no onset is given. A clear window, in which it stays under 1 just above the plasmon, is looked for only where the plasmon lies under 5 eV.", "At 633 nm, by axis, ε is −2.6 + 14i across c and −11 + 18i along c. Depending on the polarisation, it reflects 52% across c and 66% along c, a contrast of 13 points by the unrounded values.", "The absorption of a small sphere of it in water has no strong, clear peak between 0.5 and 5 eV, but rises to 73 μm² per μm³ by 5 eV. The sphere's plasmon needs ε₁ near −3.5 and a small ε₂.", "From 6.35 eV to 6.97 eV, ε₁ is negative for one polarisation and positive for another, and that is the widest of several such stretches. But to count as hyperbolic it has to be larger in size than ε₂ in both, and no such range is 0.05 eV wide. Within that stretch it comes nearest at 6.67 eV, where ε is −0.99 + 4.7i across c and 0.95 + 4.4i along c."]}, "run_times": {"this_property": ["r²SCAN single point with independent-particle optics (6 atoms, 9×9×9 k-mesh, 94 bands, k·p interpolation between the k-points): 61 s on 4 vCPUs (AMD EPYC)."]}}